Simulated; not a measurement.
{"formula": "MgPt2O6", "space_group": "P-31m", "property": "relaxed structure and formation energy", "method": {"name": "r²SCAN", "program": "our DFT code", "known_error": "On oxides and halides in our tests, it missed measured formation enthalpies by 0.07 eV per atom and volumes by 1% on average. Its competing phases and elements may have used any of our builds. Put on one zero, their energies agreed within 0.13 meV per atom in nine of ten, but about one magnetic run in fifty ended in another state."}, "notes": ["A learned potential took the relaxation's first steps, and DFT finished it. No distortion of lower symmetry was looked for, except any that an order of spins or orbitals brings, so the crystal may be unstable against one.", "The values with spin–orbit coupling rest on a further run, with no atom moved and the spins started along c. All the others leave it out. In our tests on six compounds, our DFT code and VASP differed by 0.01 eV per atom on average in the coupling's effect on the formation energy.", "The hull is built from a list of measured and predicted phases of these elements, in the same method. Most of those were relaxed by a learned potential and then loosely by DFT, which in a few left the potential's cell as it was.", "In our tests the cohesive energies of 22 transition metals missed by 0.4 eV per atom on average, and a compound carries its elements' errors in proportion.", "The states at the Fermi level are averaged over about 0.1 eV.", "The formation energy is relative to hcp Mg, fcc Pt and O₂ molecules.", "Our list of phases has no other structure of this formula, so none was compared.", "Without a U, r²SCAN can turn an insulating oxide or halide with moments into a metal.", "r²SCAN can give a metal moments that are too large, or that the real one lacks, and can choose the wrong order."], "caution": "Some of these results are doubtful; see the notes after them.", "values": {"formation_energy_eV_per_atom": -1.006, "energy_above_hull_meV_per_atom": 91, "cohesive_energy_eV_per_atom": 4.35, "band_gap_eV": 0.0, "states_at_fermi_level_per_eV_per_atom": 0.26, "unenhanced_sommerfeld_coefficient_mJ_per_K2_per_mol_of_atoms": 0.61, "density_g_per_cm3": 8.57, "volume_Å3_per_atom": 10.99, "magnetic_order": "ferromagnetic", "kind_of_order_is_decided_in_this_method": true, "net_moment_μB_per_formula_unit": 2.0, "formation_energy_with_spin_orbit_eV_per_atom": -1.032, "band_gap_with_spin_orbit_eV": 0.0, "states_at_fermi_level_with_spin_orbit_per_eV_per_atom": 0.38, "dimensions_of_bonding": 3, "is_polar": false, "nearest_neighbours_Å": {"Pt–O": 1.98, "Mg–O": 2.11}, "neighbours": {"Mg": "6 O at 2.11 Å [MgO₆ octahedron, angles 85 to 95°]", "Pt": "6 O at 1.98 Å [PtO₆ octahedron, angles 83 to 95°]", "O": "2 Pt at 1.98 Å and 1 Mg at 2.11 Å"}, "shortest_distances_of_other_pairs_Å": {"Pt–Pt": 2.97, "Mg–Pt": 3.67}, "lowest_mixture_of_other_formulas": [{"formula": "PtO2", "space_group": "Pnnm", "share_of_atoms": 0.5, "formation_energy_eV_per_atom": -0.625, "structure_is_from": "the Materials Project"}, {"formula": "Mg2PtO4", "space_group": "C2", "share_of_atoms": 0.389, "formation_energy_eV_per_atom": -2.009, "structure_is_by_analogy": true}, {"formula": "O2", "space_group": "C2/m", "share_of_atoms": 0.111, "formation_energy_eV_per_atom": -0.028, "structure_is_from": "the Materials Project"}], "energy_above_that_mixture_meV_per_atom": 91}, "structure": {"cell": {"a": 5.145, "c": 4.316}, "sites": [["Mg", "1a", 0, 0, 0], ["Pt", "2d", "1/3", "2/3", 0.5], ["O", "6k", 0.3473, 0, 0.2578]], "relaxed_in": "r²SCAN", "before_relaxation": {"source": "a calculated one from the Alexandria database", "space_group": "P-31m", "cell": {"a": 5.212, "c": 4.398}, "sites": [["Mg", "1a", 0, 0, 0], ["Pt", "2d", "1/3", "2/3", 0.5], ["O", "6k", 0.3479, 0, 0.2579]]}}, "notes_on_the_results": {"notes": ["Through its 6 O, Mg shares corners with 12 Pt. Through its 6 O, Pt shares edges with 3 Pt, and corners with 6 Mg.", "The Pt ions lie on a symmetry axis and, by a rough count from the net moment, may have their d level partly filled, and no run started from a Jahn–Teller distortion that alternates from ion to ion. So r²SCAN could have missed a gap that needs such a distortion, or an order of the orbitals or charges.", "It has no gap, as the valence and conduction bands overlap, by at least 0.32 eV.", "With spin–orbit coupling it has no gap, as the valence and conduction bands, of both spins together, overlap by at least 0.10 eV. Without it there is none, as they overlap by at least 0.32 eV. The two overlaps come from different k-points, so a change in them needn't all be the coupling's."]}, "run_times": {"relaxation_and_ground_state": ["The learned potential PET-MAD, first guess at the structure, which DFT may not use (9 atoms): 13 s on 4 vCPUs (AMD EPYC).", "Our DFT code, r²SCAN single point, 6 runs (9 atoms): from 6 s (324 k-points, light settings) to 18 s (324 k-points, spin-polarised, light settings) on 4 vCPUs (AMD EPYC), summing to 59 s.", "Our DFT code, r²SCAN single point, 10 runs (spin-polarised): from 6 s (18 atoms, 196 k-points, light settings) to 23 s (18 atoms, 448 k-points) on 16 vCPUs (AMD EPYC), summing to 2.2 min.", "Our DFT code, r²SCAN relaxation, 3 runs (spin-polarised): from 12 s (9 atoms, 576 k-points, 6 steps) to 22 s (18 atoms, 180 k-points, 5 steps) on 16 vCPUs (AMD EPYC), summing to 49 s.", "Our DFT code, r²SCAN single point with band energies, 6 runs (9 atoms, 1,200 k-points, spin-polarised): from 7 s (bands at 12 k-points) to 24 s (bands at 872 k-points) on 16 vCPUs (AMD EPYC), summing to 74 s.", "Our DFT code, r²SCAN single point with density of states (9 atoms, 252 k-points, 2,016-point k-mesh for the density of states, spin-polarised): 7 s on 16 vCPUs (AMD EPYC).", "Our DFT code, r²SCAN+SOC single point with density of states (9 atoms, 252 k-points, 2,016-point k-mesh for the density of states): 38 s on 16 vCPUs (AMD EPYC).", "Our DFT code, r²SCAN+SOC single point with band energies (9 atoms, 252 k-points, bands at 18 k-points): 9 s on 16 vCPUs (AMD EPYC).", "Together these used 88 vCPU-minutes."]}}